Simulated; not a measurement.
{"formula": "LuCuSi", "space_group": "P6_3/mmc", "property": "electron–phonon coupling and superconductivity", "method": {"name": "An attempt at harmonic phonons and their coupling to the electrons by linear response in r²SCAN, without spin–orbit coupling", "program": "dft", "known_error": "In our tests, several metals that have been made had an imaginary phonon in PBEsol, and of the 48 that didn't, three had one in r²SCAN."}, "structure": {"cell": {"a": 4.066, "c": 7.275}, "sites": [["Lu", "2a", 0, 0, 0], ["Cu", "2c", "1/3", "2/3", 0.25], ["Si", "2d", "1/3", "2/3", 0.75]], "relaxed_in": "r²SCAN", "starting_structure": "a measured one from the Crystallography Open Database"}, "values": {"electron_phonon_coupling_lambda": null, "superconducting_temperature_K": null}, "ground_state": {"method": "r²SCAN", "program": "dft", "energy_above_hull_meV_per_atom": 0, "magnetic_order": "none"}, "notes_on_the_results": {"notes": ["No value is given. In r²SCAN it has an imaginary harmonic phonon, of 4.4i meV at Γ. The crystal may distort, or be held by its atoms' own motion, or the functional may be wrong. A mode this small can also come from too few k-points. In that phonon, Si has 56% of the atoms' mean square displacement and Cu 43%. That displacement is 100% along c. Of the mean square motion between Si and its nearest neighbours (Cu), nearly all is across the bonds."]}, "run_times": {"this_property": ["r²SCAN single point, 2 runs (6 atoms): 10 s (144 k-points) and 13 s (1,008 k-points) on 4 vCPUs (Intel Xeon).", "r²SCAN relaxation (6 atoms, 405 k-points, 3 steps): 13 s on 4 vCPUs (Intel Xeon).", "r²SCAN DFPT electron–phonon coupling with its ground state, Boltzmann resistivity and Eliashberg equations, stopped early after an imaginary phonon (6 atoms, 486 k-points, 18-point q-mesh): 1.9 min on 60 vCPUs (Intel Xeon).", "Together these used 1.9 vCPU-hours."]}}